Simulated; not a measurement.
{"formula": "Rh5Zn4Ge", "space_group": "P4/mmm", "property": "Bader charges", "method": {"name": "r²SCAN, with Bader's analysis of the density", "program": "our DFT code", "known_error": "In our tests on over 100 crystals, our DFT code's and VASP's mean charges of an element differed by 0.01 e in the median, and by about 0.3 e at most, in perchlorates, where our DFT code's match a calculation with all the electrons."}, "notes": ["A Bader charge is not an oxidation state: in a salt it's usually smaller, and in an alloy it also counts how the atoms share the space.", "Our own script averages the atoms' charges, and gives any maximum of the density on a bond between two like atoms of a non-metal or metalloid to those atoms.", "Electrons between the atoms, as in an electride, count as an atom's unless the density has a maximum there."], "values": {"mean_charges_e": {"Rh": -0.48, "Zn": 0.47, "Ge": 0.55}, "mean_basin_volumes_Å3": {"Rh": 16.0, "Zn": 10.5, "Ge": 11.6}}, "structure": {"cell": {"a": 2.996, "c": 14.916}, "sites": [["Rh", "1a", 0, 0, 0], ["Rh", "2g", 0, 0, 0.199], ["Rh", "2g", 0, 0, 0.4042], ["Zn", "2h", 0.5, 0.5, 0.0991], ["Zn", "2h", 0.5, 0.5, 0.2947], ["Ge", "1d", 0.5, 0.5, 0.5]], "relaxed_in": "r²SCAN", "starting_structure": "a calculated one from the Alexandria database"}, "ground_state": {"method": "r²SCAN", "program": "our DFT code", "energy_above_hull_meV_per_atom": 60, "magnetic_order": "none"}, "run_times": {"this_property": ["Our DFT code, r²SCAN single point with Bader charges (10 atoms, 676 k-points): 32 s on 4 vCPUs (AMD EPYC)."]}}